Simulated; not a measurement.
{"formula": "S", "space_group": "P3_221", "property": "Pockels effect", "method": {"name": "r²SCAN perturbation theory for χ⁽²⁾, the Raman tensors and the Born charges, and r²SCAN+rVV10 finite displacements for the vibrations at Γ, in a clamped cell at 0 K and at low optical frequency", "program": "The DFT code, with our own scripts for combining those by Veithen, Gonze and Ghosez's formula", "known_error": "In our tests on ten bulk crystals with gaps over 1.5 eV in r²SCAN, a main entry was typically 16% from the measured one and 0.6 to 1.3 times it, but three or four times off against films of AlN and GaN, and other entries were rougher."}, "notes": ["r is in Voigt's notation, with x along a and z along c. Symmetry gives the entries that aren't listed, and all change sign in the inverted crystal.", "Each largest value is over all polarisations of the light and directions of the field. The field's sense, which isn't given, is the one that makes r positive, and its parts' signs follow that.", "A field E changes the refractive index n by −n³rE/2.", "The remaining notes are on the crystal's structure and ground state.", "Another structure of this formula, a measured one (COD 9011362) in space group Fddd, made of separate S₈ molecules, lies 22 meV per atom below the crystal.", "The gap in r²SCAN+rVV10 is typically 20 to 30% too narrow, by our tests."], "structure": {"cell": {"a": 7.526, "c": 4.368}, "sites": [["S", "3a", 0.1132, 0, "2/3"], ["S", "6c", 0.234, 0.6888, 0.0953]], "relaxed_in": "r²SCAN+rVV10", "starting_structure": "a calculated one from the Materials Project"}, "values": {"largest_r_pm_per_V": 0.29, "largest_n3r_pm_per_V": 2.58, "largest_n3r_over_the_permittivity_along_the_field_pm_per_V": 0.64, "of_the_largest_r": {"light_polarised": "at θ = 79° from z and φ = 30° from x", "field": "along b", "electrons_part_pm_per_V": 0.09, "ions_part_pm_per_V": 0.2, "clamped_permittivity_along_the_field": 4.06, "vibrations_that_give_most": [{"frequency_cm-1": 247, "part_pm_per_V": 0.09, "kinetic_energy": "100% on S"}, {"frequency_cm-1": 427, "part_pm_per_V": 0.06, "kinetic_energy": "100% on S"}, {"frequency_cm-1": 72, "part_pm_per_V": 0.05, "kinetic_energy": "100% on S"}]}, "of_the_largest_n3r": {"light_polarised": "at θ = 56° from z and φ = 30° from x", "field": "along b", "refractive_index": 2.187, "r_pm_per_V": 0.25, "electrons_part_pm_per_V": 0.07, "ions_part_pm_per_V": 0.18, "vibrations_that_give_most": [{"frequency_cm-1": 427, "part_pm_per_V": 0.08, "kinetic_energy": "100% on S"}, {"frequency_cm-1": 247, "part_pm_per_V": 0.05, "kinetic_energy": "100% on S"}]}, "r_pm_per_V": {"r11": -0.28, "r41": -0.06}, "electrons_parts_pm_per_V": {"r11": -0.1, "r41": 0.0}, "ions_parts_pm_per_V": {"r11": -0.18, "r41": -0.06}, "refractive_indices_for_light_polarised": {"across c": 2.006, "along c": 2.901}}, "measured": ["Measured on S (Fddd): refractive index 2.038 (native sulphur).", "Measured on S (α, orthorhombic, Fddd): refractive index 2.0377 (at 589 nm, orthorhombic).", "Measured on S (orthorhombic, Fddd): refractive index 2.04 (at 589 nm, anisotropic crystal)."], "ground_state": {"method": "r²SCAN+rVV10", "program": "dft", "energy_above_hull_meV_per_atom": 22, "magnetic_order": "none"}, "notes_on_the_results": {"notes": ["The electrons' response keeps r²SCAN's own gap, which is about 2.2 eV on its k-mesh, though a mesh can miss the band edges. The cell is clamped, as above its acoustic resonances, so the part that a piezoelectric strain adds is left out.", "The ratio of n³r to the clamped permittivity along the field is largest for about the same light and field as n³r. That permittivity is 4.06."]}, "run_times": {"this_property": ["r²SCAN DFPT Raman tensors and χ⁽²⁾ with their ground state (9 atoms, 54 k-points, 396-point k-mesh for the density and further k-points of its own for the field's response): 65 s on 16 vCPUs (AMD EPYC).", "r²SCAN+rVV10 finite-difference Γ-point phonons with their ground state (9 atoms, 72 k-points): 2.2 min on 4 vCPUs (Intel Xeon Platinum 8375C).", "r²SCAN DFPT permittivity and Born charges with their ground state (9 atoms, 72 k-points, 243-point k-mesh for the density and further k-points of its own for the field's response): 28 s on 4 vCPUs (AMD EPYC 9R45).", "Together these used 28 vCPU-minutes."]}}